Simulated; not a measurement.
{"formula": "Sr2RhGa6", "space_group": "P-3m1", "property": "optical response and colour of a metal", "method": {"name": "r²SCAN", "program": "dft", "known_error": "In our tests on 21 metals, its reflectance near 633 nm missed the measured one by 4 percentage points in the median, but by 19 to 28 in copper, TiN and AuAl₂, and in an earlier test by 38 in VN."}, "notes": ["The spectrum is that of independent particles, without local fields or spin–orbit coupling. The free electrons' damping isn't calculated, but taken as 0.1 eV. The transitions between bands are smeared by 0.1 eV, and their lifetimes, which would smooth peaks and dips, are left out.", "A reflectance is a flat surface's at normal incidence, and the colour is that of its mirror reflection in daylight. They and ε are means over polarisations. The film is free-standing and has that mean ε, and the sunlight is AM1.5G. The sphere is far smaller than the wavelength, and a value for a range is a mean over photon energy.", "The lowest plasmon is taken as the first energy at which ε₁ rises through zero with an ε₂ under 2, or under 5 if that zero is sharp. The strongest peak of energy loss can lie far higher. Over 8 eV ε₁ often grazes zero, so the plasmon can be many eV wide, and another zero could have counted. Its energy hasn't been tested against measurement."], "values": {"unscreened_plasma_energy_of_free_electrons_eV": 4.06, "least_unscreened_plasma_energy_over_polarisations_eV": 4.01, "polarisation_of_plasmon_and_onset": "none, as they are those of the mean ε", "lowest_plasmon_eV": 13.1, "interband_onset_eV": null, "reflectance_percent": {"450 nm": 54, "550 nm": 63, "633 nm": 68, "650 nm": 68}, "permittivity_at_633_nm": {"ε1": -12, "ε2": 19}, "interband_ε2": {"0.5 eV": 73, "0.75 eV": 61, "1 eV": 58, "1.25 eV": 48, "1.5 eV": 34, "2 eV": 18, "3 eV": 12, "5 eV": 6.3}, "plasmonic_quality_−ε1/ε2_at_633_nm": 0.66, "colour_CIELAB": {"L*": 84, "a*": 1, "b*": 9, "C*": 9}, "sunlight_absorbed_by_an_opaque_piece_percent": 33, "daylight_through_a_10_nm_film_percent": 26, "width_of_hyperbolic_range_eV": 0.0, "absorption_of_a_small_sphere_in_water_um2_per_um3": {"400 to 700 nm": 19, "700 to 1350 nm": 3.4}, "mean_interband_ε2_from_800_to_2500_nm": 54}, "structure": {"cell": {"a": 5.993, "c": 5.879}, "sites": [["Sr", "2d", "1/3", "2/3", 0.1549], ["Rh", "1a", 0, 0, 0], ["Ga", "6i", 0.1668, 0.8332, 0.6719]], "relaxed_in": "r²SCAN", "starting_structure": "a calculated one from the Alexandria database"}, "ground_state": {"method": "r²SCAN", "program": "dft", "energy_above_hull_meV_per_atom": 111, "magnetic_order": "none"}, "notes_on_the_results": {"notes": ["The free electrons' plasma energy is 4.06 eV (4.0 across c and 4.2 along c). With the transitions between bands, the lowest plasmon lies at 13.10 eV, where the mean ε₁ rises through zero and ε₂, with the free electrons' part, is 0.44.", "The mean ε₂ of the transitions between bands is already over 1 at 0.3 eV, the lowest energy that is looked at, so no onset is given. A clear window, in which it stays under 1 just above the plasmon, is looked for only where the plasmon lies under 5 eV.", "At 633 nm, depending on the polarisation, it reflects 67% across c and 70% along c, a contrast of 3 points.", "The absorption of a small sphere of it in water has no strong, clear peak between 0.5 and 5 eV, but rises to 89 μm² per μm³ by 5 eV. The sphere's plasmon needs ε₁ near −3.5 and a small ε₂.", "From 3.34 eV to 4.25 eV, ε₁ is negative for one polarisation and positive for another. But to count as hyperbolic it has to be larger in size than ε₂ in both, and no such range is 0.05 eV wide. Within that stretch it comes nearest at 3.68 eV, where ε is −4.6 + 9.1i across c and 1.8 + 9.4i along c."]}, "run_times": {"this_property": ["r²SCAN single point with independent-particle optics (9 atoms, 486 k-points, 126 bands, k·p interpolation between the k-points): 2.1 min on 4 vCPUs (AMD EPYC)."]}}